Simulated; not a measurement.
{"formula": "Ru(NH3)2(NO)Cl3", "space_group": "P2_1/c", "property": "electric field gradients and quadrupole couplings", "method": {"name": "r²SCAN+rVV10", "program": "dft", "known_error": "In our tests on 74 crystals, 83 quadrupole couplings of various elements lay typically 10% from the measured ones, and within 25% four times in five, though small ones can be far off."}, "notes": ["The gradients are for atoms at rest. Vzz is the tensor's principal value of largest size. A coupling is the size of eQVzz/h, for the isotope's tabulated quadrupole moment Q (Stone, IAEA, INDC(NDS)-0833, 2021). A site's number counts its element's sites in the structure's order.", "Our tests had no ²H, and no ¹⁴N in a molecule. Where water or a CH₃, NH₃ or NH₄ group turns, a measured coupling is an average, and can be far smaller.", "The remaining notes are on the crystal's structure and ground state.", "In a crystal of molecules, the gap in r²SCAN+rVV10 was typically 35 to 45% narrower than by G₀W₀ in our tests."], "structure": {"cell": {"a": 6.633, "b": 11.157, "c": 11.005, "beta": 119.87}, "sites": [["Ru", "4e", 0.1896, 0.2417, 0.3435], ["O", "4e", 0.4653, 0.5774, 0.5938], ["N", "4e", 0.0369, 0.6937, 0.8587], ["N", "4e", 0.332, 0.1129, 0.2676], ["N", "4e", 0.3997, 0.1517, 0.8778], ["H", "4e", 0.003, 0.1074, 0.6301], ["H", "4e", 0.0349, 0.7449, 0.9354], ["H", "4e", 0.2013, 0.6931, 0.8723], ["H", "4e", 0.2064, 0.0545, 0.201], ["H", "4e", 0.4568, 0.0631, 0.3474], ["H", "4e", 0.4031, 0.1519, 0.2137], ["Cl", "4e", -0.001, 0.1243, 0.9214], ["Cl", "4e", 0.1072, 0.6013, 0.2029], ["Cl", "4e", 0.4136, 0.1548, 0.574]], "relaxed_in": "r²SCAN+rVV10", "starting_structure": "a calculated one from the Materials Project"}, "values": {"sites": {"Ru": {"Vzz_1e21_V_per_m2": 8.51, "asymmetry": 0.28, "isotope": "101Ru", "quadrupole_coupling_size_MHz": 94.7, "highest_NQR_line_MHz": 28.0}, "O": {"Vzz_1e21_V_per_m2": 8.09, "asymmetry": 0.04, "isotope": "17O", "quadrupole_coupling_size_MHz": 5.01, "highest_NQR_line_MHz": 1.5}, "N1": {"Vzz_1e21_V_per_m2": -1.77, "asymmetry": 0.22, "isotope": "14N", "quadrupole_coupling_size_MHz": 0.875, "highest_NQR_line_MHz": 0.705}, "N2": {"Vzz_1e21_V_per_m2": -2.49, "asymmetry": 0.18, "isotope": "14N", "quadrupole_coupling_size_MHz": 1.23, "highest_NQR_line_MHz": 0.981}, "N3": {"Vzz_1e21_V_per_m2": -2.92, "asymmetry": 0.04, "isotope": "14N", "quadrupole_coupling_size_MHz": 1.44, "highest_NQR_line_MHz": 1.1}, "H1": {"Vzz_1e21_V_per_m2": 3.28, "asymmetry": 0.03, "isotope": "2H", "quadrupole_coupling_size_MHz": 0.227, "highest_NQR_line_MHz": 0.172}, "H2": {"Vzz_1e21_V_per_m2": 3.07, "asymmetry": 0.04, "isotope": "2H", "quadrupole_coupling_size_MHz": 0.212, "highest_NQR_line_MHz": 0.161}, "H3": {"Vzz_1e21_V_per_m2": 3.15, "asymmetry": 0.04, "isotope": "2H", "quadrupole_coupling_size_MHz": 0.218, "highest_NQR_line_MHz": 0.166}, "H4": {"Vzz_1e21_V_per_m2": 3.2, "asymmetry": 0.04, "isotope": "2H", "quadrupole_coupling_size_MHz": 0.221, "highest_NQR_line_MHz": 0.168}, "H5": {"Vzz_1e21_V_per_m2": 3.34, "asymmetry": 0.05, "isotope": "2H", "quadrupole_coupling_size_MHz": 0.231, "highest_NQR_line_MHz": 0.176}, "H6": {"Vzz_1e21_V_per_m2": 3.34, "asymmetry": 0.04, "isotope": "2H", "quadrupole_coupling_size_MHz": 0.231, "highest_NQR_line_MHz": 0.175}, "Cl1": {"Vzz_1e21_V_per_m2": 18.0, "asymmetry": 0.19, "Vzz_axis": "towards a neighbouring Ru", "isotope": "35Cl", "quadrupole_coupling_size_MHz": 35.5, "highest_NQR_line_MHz": 17.9}, "Cl2": {"Vzz_1e21_V_per_m2": 14.3, "asymmetry": 0.08, "Vzz_axis": "towards a neighbouring Ru", "isotope": "35Cl", "quadrupole_coupling_size_MHz": 28.3, "highest_NQR_line_MHz": 14.2}, "Cl3": {"Vzz_1e21_V_per_m2": 16.4, "asymmetry": 0.04, "Vzz_axis": "towards a neighbouring Ru", "isotope": "35Cl", "quadrupole_coupling_size_MHz": 32.4, "highest_NQR_line_MHz": 16.2}}}, "ground_state": {"method": "r²SCAN+rVV10", "program": "dft", "energy_above_hull_meV_per_atom": 63, "magnetic_order": "none"}, "notes_on_the_results": {"notes": ["By Löwdin's projections, Cl1's p orbital along the axis of Vzz holds 1.63 electrons, and the two across it 1.94 each on average; Cl2's p orbital along the axis of Vzz holds 1.69 electrons, and the two across it 1.93 each on average; Cl3's p orbital along the axis of Vzz holds 1.66 electrons, and the two across it 1.94 each on average. These counts move charge from anions to cations, so they compare only between sites with like neighbours, and to about 0.03 electron. In our tests such counts followed large changes of a gradient, but not always those of about 10%."]}, "run_times": {"this_property": ["r²SCAN+rVV10 single point with electric field gradients (56 atoms, 60 k-points): 14 s on 16 vCPUs (AMD EPYC).", "r²SCAN+rVV10 single point (56 atoms, 60 k-points): 67 s on 16 vCPUs (Intel Xeon).", "Together these used 22 vCPU-minutes."]}}